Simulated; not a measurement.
{"formula": "GeTe", "space_group": "Fm-3m", "property": "relaxed structure and ground state", "method": {"name": "r²SCANh", "program": "dft", "in_general": "The crystal is relaxed with density functional theory in a plane-wave PAW code, using r²SCANh, a hybrid of r²SCAN with a tenth of exact exchange, with spin. DFT starts from a learned potential's guess (PET-MAD or PET-OMat) where that lies near the starting structure, and from the starting structure too where the guess goes far. A few collinear magnetic orders are tried wherever a moment survives, and the relaxation keeps the starting symmetry unless such an order lowers it. All this is at 0 K, for perfectly ordered crystals, without zero-point energy, spin–orbit coupling, a Hubbard U or long-range dispersion forces. Here r²SCAN relaxes each crystal first and searches its magnetic orders. r²SCANh then relaxes it again on a coarser k-mesh, and its energy is corrected to the usual mesh by the change that r²SCAN shows between the two. That leaves an error of about 2 meV per atom in an insulator, and up to 20 in a metal. Where both functionals give a crystal no moments and a gap of over 0.15 eV, and r²SCAN shows that the coarser mesh displaces its structure, that is corrected in the same way.", "caveats": ["Spin–orbit coupling, which is left out, may narrow or close this gap. In our tests on 257 tellurides, pooled over methods from PBE and r²SCAN to hybrids and G₀W₀, it took 0.2 eV off the gap in the median, and up to 0.6.", "At room temperature the crystal is rhombohedral, so a measurement may be of that form and not of this one."]}, "structure": {"cell": {"a": 5.964}, "sites": [["Ge", "4a", 0, 0, 0], ["Te", "4b", 0.5, 0.5, 0.5]], "relaxed_in": "r²SCANh", "starting_structure": "a calculated one from the Materials Project", "before_relaxation": {"space_group": "Fm-3m", "cell": {"a": 6.009}, "sites": [["Ge", "4a", 0, 0, 0], ["Te", "4b", 0.5, 0.5, 0.5]]}}, "values": {"volume_Å3_per_atom": 26.51, "density_g_per_cm3": 6.27, "formation_energy_eV_per_atom": 0.019, "band_gap_eV": 0.41, "least_direct_gap_eV": 0.41, "magnetic_order": "none"}, "notes_on_the_results": {"notes": ["Relaxed GeTe: space group Fm-3m, 2 atoms in the primitive cell, 26.51 Å³ per atom, 6.27 g/cm³", "Neighbours: Ge has 6 Te at 2.98 Å [GeTe₆ octahedron]. Te has 6 Ge at 2.98 Å.", "Formation energy: 0.019 eV per atom, from Ge (space group Fd-3m) and trigonal Te (space group P3_121).", "Magnetism: no moments.", "r²SCAN had relaxed the crystal to 26.68 Å³ per atom.", "Band gap (r²SCANh): 0.41 eV, direct, at L. Spin–orbit coupling, which is left out, may narrow or close this gap. In our tests on 257 tellurides, pooled over methods from PBE and r²SCAN to hybrids and G₀W₀, it took 0.2 eV off the gap in the median, and up to 0.6. On this structure r²SCAN's gap is 0.16 eV, and direct."]}, "run_times": {"this_calculation": ["r²SCAN single point, 6 runs (2 atoms): from 1 s (5×5×5 k-mesh) to 7 s (6×6×6 k-mesh, spin-polarised) on 4 vCPUs, summing to 18 s.", "r²SCAN relaxation, 3 runs (2 atoms, 4 steps): from 3 s (5×5×5 k-mesh) to 7 s (1,024 k-points) on 4 vCPUs, summing to 15 s.", "r²SCANh relaxation (2 atoms, 5×5×5 k-mesh, 2 steps): 28 s on 16 vCPUs (AMD EPYC).", "r²SCANh single point, 2 runs (2 atoms): 4 s (5×5×5 k-mesh) and 7 s (7×7×7 k-mesh) on 16 vCPUs.", "r²SCAN single point with band energies, 6 runs (2 atoms, 432 k-points): from 2 s (bands at 24 k-points) to 3 s (bands at 96 k-points) on 4 vCPUs (Intel Xeon), summing to 13 s.", "r²SCANh single point with band energies, 4 runs (2 atoms, 7×7×7 k-mesh): from 10 s (bands at 3 k-points) to 17 s (bands at 7 k-points) on 16 vCPUs (AMD EPYC), summing to 50 s.", "Together these used 27 vCPU-minutes."]}}